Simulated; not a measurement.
{"material": "Al0.75Sc0.25N with Zr on 6.25% of the cation sites and compensating vacancies on 2.08% of the cation sites, as a (0001) film at 0% biaxial strain", "series": ["Al0.75Sc0.25N with 3 X on cation sites and 1 cation vacancy, in a cell of 48 formula units, as a film at 0% strain: the element X changes", "Al0.75Sc0.25N with 3 Zr on cation sites and 1 cation vacancy, in a cell of 48 formula units, as a film: the strain changes"], "method": "Plane-wave PAW DFT in our DFT code, with static nuclei, in a neutral periodic cell of 48 formula units, Al32Sc12Zr3N48. Structures were searched with the learned potential PET-MAD, which also proposed the steps, and relaxed on r²SCAN+rVV10's forces at the k-point (¼, ¼, ¼). Values in r²SCAN, PBEsol and LDA are each relaxed again in that functional, on its own lattice, and HSE06's are single points on the r²SCAN+rVV10 structures. Energies, gaps and charges are taken on four k-points that include Γ, after a search for lower electronic states, which also tries spin in the main method, and in the others if the gap is narrow. A gap is between the last filled and the first empty level there, a defect's included. The smooth cutoff is centred at 570 eV, or 510 eV in HSE06. The film is a bulk cell with no surfaces, whose plane is held at this strain from the same composition's stress-free wurtzite phase (positive is tensile). Its height is free. The cations are in one fixed quasi-random arrangement. Coordinations are Hoppe's effective ones, with their weighted bond lengths. The dopants' and vacancies' sites aren't searched again in the reversed state, so it can differ in energy. Uniform reversal is a climbing elastic band on which the columns of atoms along c are held in step. The atoms are otherwise free. A barrier is its top over the starting state. That top wasn't tested for a second unstable direction, so a lower way may lie beside it. The polarisation is half the charge that a reversal moves along c, by Berry phases. Those phases, and the images' and the reversed state's energies, are at (¼, ¼, ¼). The steepest slope is the field along c at which the band's own path would run downhill throughout. Nothing is relaxed in a field, so it only estimates the intrinsic coercive field. Real films switch by nuclei and moving walls, at lower fields. The free path holds no atoms, and its barrier depends on the cell's size. It was searched with PET-MAD, on which its way between the saddles rests. The other methods have only the saddle that is highest in the main one.", "known_errors": ["The checks against measurements give mean differences, for r²SCAN+rVV10 unless another method is named. Our marks were set beforehand. A value's is in brackets, and changes between compositions or stresses have to be within 50% of their size, with 80% going the right way.", "The polarisation, against the remanent one of AlScN, AlBN, AlYN, AlGdN, GaScN and ZnMgO films: 7% off on 15 values (mark 10%); the changes are 37% off; 6 of 6 go the right way. This met our marks.", "The steepest slope of a uniform reversal's energy against its polarisation, in stress-free cells, against alloy films' coercive fields: 4.0 times as large on 9 values (mark 50%). This missed our marks. In clamped AlScN it's 6 times. Films switch by nuclei and moving walls.", "That slope's relative changes, against those of coercive fields: the changes are 39% off; 12 of 14 go the right way. This met our marks.", "Barriers have no measured values. Other dopants weren't checked, nor the effects of vacancies.", "VASP's r²SCAN+rVV10 differs by 1% on 6 barriers (of 228 meV per formula unit on average).", "In undoped crystals, on 24 barriers (of 409 meV per formula unit on average), the differences from the RPA are 3% for r²SCAN+rVV10, 4% for r²SCAN, 8% for PBEsol, 4% for LDA and 2% for HSE06.", "The free path is searched twice, the second time harder, and the lower sound one is kept. ", "Our DFT code warns that the Berry phases' mesh is coarse, but 2×2×4 k-points changed 7 polarisations by 0.2% at most.", "Another quasi-random arrangement of the dopants changed 12 uniform barriers by 4% on average, and 19 meV per formula unit at most."], "starting_state": {"r²SCAN+rVV10": {"a_A": 3.276, "c_A": 4.933, "c_over_a": 1.506, "mean_u": 0.4037, "least_and_most_buckling_of_a_column_A": [0.06, 0.59], "volume_per_cation_site_A3": 22.92, "by_element": {"Al": {"coordination": 4.0, "bond_A": 1.902, "bader_charge_e": 2.5}, "Sc": {"coordination": 4.0, "bond_A": 2.086, "bader_charge_e": 1.89}, "Zr": {"coordination": 4.5, "bond_A": 2.104, "bader_charge_e": 2.32}, "N": {"coordination": 3.7, "bond_A": 1.943, "bader_charge_e": -2.28}}, "mean_stress_in_the_plane_GPa": 0.0}, "gap_eV": {"r²SCAN+rVV10": 2.77, "HSE06": 3.59}}, "uniform_reversal": {"by the layered hexagonal structure": {"motion": "Each buckled layer flattens, and buckles the other way.", "barrier_meV_per_formula_unit": {"r²SCAN+rVV10": 202.5, "r²SCAN": 211.2, "PBEsol": 160.1, "LDA": 156.8, "HSE06": 198.9}, "polarisation_uC_per_cm2": {"r²SCAN+rVV10": 101.6, "r²SCAN": 102.4, "PBEsol": 99.1, "LDA": 99.4}, "steepest_slope_as_a_field_there_and_back_MV_per_cm": {"r²SCAN+rVV10": [20.6, 20.0], "r²SCAN": [21.0, 20.5], "PBEsol": [17.0, 16.5], "LDA": [17.1, 16.5]}, "reversed_state's_energy_meV_per_formula_unit": {"r²SCAN+rVV10": 9.7, "r²SCAN": 9.2, "PBEsol": 8.6, "LDA": 9.6}, "r²SCAN+rVV10": {"anions'_mean_travel_against_the_cations_A": 0.962, "effective_charge_of_an_anion_over_that_travel_e": -3.02, "images": {"charge_switched_uC_per_cm2": [0.0, 6.3, 15.8, 29.7, 49.3, 74.3, 102.5, 129.0, 153.1, 172.7, 186.8, 196.7, 203.3], "energy_meV_per_formula_unit": [0.0, 8.3, 33.3, 74.0, 127.7, 179.7, 202.1, 182.4, 134.6, 82.8, 42.7, 17.9, 9.7], "largest_force_left_eV_per_A": 0.03}}, "top": {"r²SCAN+rVV10": {"a_A": 3.276, "c_A": 4.505, "c_over_a": 1.375, "mean_u": 0.5008, "least_and_most_buckling_of_a_column_A": [-0.04, 0.06], "volume_per_cation_site_A3": 20.93, "by_element": {"Al": {"coordination": 3.6, "bond_A": 1.864, "bader_charge_e": 2.52}, "Sc": {"coordination": 4.3, "bond_A": 2.051, "bader_charge_e": 1.86}, "Zr": {"coordination": 4.5, "bond_A": 2.054, "bader_charge_e": 2.3}, "N": {"coordination": 3.6, "bond_A": 1.912, "bader_charge_e": -2.29}}, "mean_stress_in_the_plane_GPa": -20.9}, "gap_eV": {"r²SCAN+rVV10": 1.92, "HSE06": 2.67}}}}, "lowest_free_path_found": {"search": "PET-MAD relaxed 10 paths, towards 1 reversed state. The one that was kept, by its r²SCAN+rVV10 top, began as the route by the layered hexagonal structure, taken by single columns. It has 16 high summits in PET-MAD, of which r²SCAN+rVV10 refined 1.", "barrier_meV_per_formula_unit": {"r²SCAN+rVV10": 57.1, "r²SCAN": 56.1, "PBEsol": 52.3, "LDA": 53.4, "HSE06": 54.2}, "r²SCAN+rVV10": {"barrier_eV_per_cell": 2.74, "barrier_over_the_lowest_uniform_one": 0.28, "columns_at_the_top": {"under a fifth of the way": 14, "on their way": 1, "over four fifths of the way": 9}}, "top": {"r²SCAN+rVV10": {"a_A": 3.276, "c_A": 4.918, "c_over_a": 1.501, "mean_u": 0.4816, "least_and_most_buckling_of_a_column_A": [-0.57, 0.58], "volume_per_cation_site_A3": 22.85, "by_element": {"Al": {"coordination": 3.9, "bond_A": 1.891, "bader_charge_e": 2.5}, "Sc": {"coordination": 4.0, "bond_A": 2.084, "bader_charge_e": 1.89}, "Zr": {"coordination": 4.5, "bond_A": 2.104, "bader_charge_e": 2.33}, "N": {"coordination": 3.7, "bond_A": 1.933, "bader_charge_e": -2.28}}, "mean_stress_in_the_plane_GPa": -2.9}, "gap_eV": {"r²SCAN+rVV10": 2.72, "HSE06": 3.57}}}, "changes": {"from": "Al0.75Sc0.25N with Zr on 6.25% of the cation sites and compensating vacancies on 2.08% of the cation sites, stress-free", "the barrier to uniform reversal by the layered hexagonal structure, in meV per formula unit": {"r²SCAN+rVV10": 114.1, "r²SCAN": 114.5, "PBEsol": 102.6, "LDA": 103.6, "HSE06": 114.0, "methods_agree_on_the_sign": "yes"}, "the barrier on the lowest free path found, in meV per formula unit": {"r²SCAN+rVV10": 4.0, "r²SCAN": 3.3, "PBEsol": 5.6, "LDA": 7.0, "HSE06": 4.1, "methods_agree_on_the_sign": "yes"}, "the polarisation that reverses by the layered hexagonal structure, in μC/cm²": {"r²SCAN+rVV10": 0.1, "r²SCAN": 0.0, "PBEsol": 0.0, "LDA": 0.1, "methods_agree_on_the_sign": "too close to tell"}}, "r²SCAN+rVV10_structure_at_the_top_by_the_layered_hexagonal_structure": {"cell_A": [[9.827, 0.0, 0.0], [0.0, 11.347, 0.0], [0.0, 0.0, 9.011]], "fractional_positions": {"Al": "0.9981 0.0054 0.9768; 0.1558 0.2552 0.9750; 0.0021 0.1622 0.2296; 0.1698 0.4084 0.2268; 0.9974 0.9998 0.4740; 0.1583 0.2503 0.4729; 0.9969 0.1621 0.7206; 0.1637 0.4172 0.7195; 0.0019 0.4945 0.9784; 0.1633 0.9250 0.2265; 0.0022 0.4973 0.4703; 0.1627 0.7532 0.4819; 0.9962 0.6685 0.7220; 0.1602 0.9198 0.7234; 0.3298 0.1719 0.2253; 0.5024 0.4091 0.2435; 0.5044 0.2433 0.4709; 0.3292 0.4958 0.9733; 0.5017 0.7513 0.9702; 0.4996 0.9219 0.2279; 0.5012 0.7587 0.4859; 0.5017 0.9190 0.7247; 0.8398 0.2436 0.9851; 0.6658 0.1598 0.2287; 0.6705 0.9970 0.4750; 0.8349 0.2369 0.4674; 0.6703 0.1562 0.7217; 0.8331 0.7543 0.9609; 0.8347 0.9233 0.2315; 0.8343 0.7573 0.4922; 0.6711 0.6759 0.7062; 0.8382 0.9202 0.7207", "Sc": "0.1607 0.7518 0.9659; 0.3283 0.0042 0.9761; 0.5037 0.2527 0.9764; 0.3301 0.0001 0.4740; 0.3265 0.1747 0.7220; 0.5150 0.4183 0.6916; 0.3370 0.6667 0.2227; 0.3327 0.4964 0.4685; 0.3347 0.6675 0.7235; 0.6729 0.9930 0.9767; 0.8286 0.4069 0.2457; 0.6629 0.6651 0.2657", "Zr": "0.9951 0.6698 0.2289; 0.8385 0.4108 0.7076; 0.6692 0.5095 0.9785", "N": "0.9991 0.0012 0.2279; 0.1626 0.2469 0.2265; 0.0017 0.1605 0.4727; 0.1560 0.4105 0.4719; 0.0004 0.0018 0.7239; 0.1434 0.2585 0.7231; 0.0006 0.1660 0.9788; 0.1644 0.4180 0.9760; 0.0108 0.4919 0.2270; 0.1653 0.7645 0.2252; 0.9987 0.6653 0.4776; 0.1515 0.9122 0.4740; 0.0115 0.5093 0.7231; 0.1519 0.7574 0.7258; 0.9826 0.6563 0.9751; 0.1532 0.9236 0.9770; 0.3314 0.0059 0.2272; 0.5014 0.2429 0.2271; 0.3286 0.1792 0.4751; 0.5041 0.4033 0.4674; 0.3300 0.9918 0.7240; 0.5157 0.2415 0.7221; 0.3179 0.1802 0.9743; 0.4917 0.4248 0.9769; 0.3342 0.4850 0.2235; 0.4996 0.7638 0.2304; 0.3316 0.6817 0.4777; 0.5095 0.9190 0.4778; 0.3269 0.4906 0.7214; 0.5099 0.7581 0.7259; 0.3421 0.6607 0.9738; 0.4954 0.9092 0.9762; 0.6670 0.9975 0.2292; 0.8333 0.2302 0.2321; 0.6676 0.1593 0.4716; 0.8533 0.4000 0.4769; 0.6696 0.9945 0.7238; 0.8316 0.2307 0.7211; 0.6810 0.1672 0.9800; 0.8478 0.4046 0.9742; 0.6574 0.4937 0.2105; 0.8291 0.7650 0.2314; 0.6682 0.6857 0.4900; 0.8360 0.9204 0.4797; 0.6803 0.5174 0.7400; 0.8387 0.7558 0.7216; 0.6687 0.6869 0.9688; 0.8512 0.9114 0.9738"}}, "run_times": ["one route's r²SCAN+rVV10 relaxations and elastic bands in our DFT code, with starts and steps from PET-MAD (95 atoms): 833 s on 8 vCPUs (AMD EPYC 9755).", "a search for paths with PET-MAD, and its r²SCAN+rVV10 saddles in our DFT code, 2 runs (95 atoms): 2,632 to 4,892 s each on 16 vCPUs (Intel Xeon 6975P-C, Intel Xeon Platinum 8488C).", "r²SCAN+rVV10 single points in our DFT code, with a search for lower electronic states and Bader charges (95 atoms): 483 s on 8 vCPUs (AMD EPYC 9755).", "the phases, bands and saddle relaxed again in r²SCAN, in our DFT code, with steps from PET-MAD (95 atoms): 622 s on 8 vCPUs (AMD EPYC 9755).", "r²SCAN single points in our DFT code, with a search for lower electronic states (95 atoms): 231 s on 8 vCPUs (AMD EPYC 9755).", "the phases, bands and saddle relaxed again in PBEsol, in our DFT code, with steps from PET-MAD (95 atoms): 344 s on 8 vCPUs (AMD EPYC 9755).", "PBEsol single points in our DFT code, with a search for lower electronic states (95 atoms): 63 s on 8 vCPUs (AMD EPYC 9755).", "the phases, bands and saddle relaxed again in LDA, in our DFT code, with steps from PET-MAD (95 atoms): 344 s on 8 vCPUs (AMD EPYC 9755).", "LDA single points in our DFT code, with a search for lower electronic states (95 atoms): 77 s on 8 vCPUs (AMD EPYC 9755).", "HSE06 single points in our DFT code, with a search for lower electronic states (95 atoms): 26 s on one H100.", "r²SCAN+rVV10 single points in our DFT code, with a search for lower electronic states and Berry phases (95 atoms): 549 s on 8 vCPUs (AMD EPYC 9755).", "r²SCAN single points in our DFT code, with a search for lower electronic states and Berry phases (95 atoms): 514 s on 8 vCPUs (AMD EPYC 9755).", "PBEsol single points in our DFT code, with a search for lower electronic states and Berry phases (95 atoms): 98 s on 8 vCPUs (AMD EPYC 9755).", "LDA single points in our DFT code, with a search for lower electronic states and Berry phases (95 atoms): 86 s on 8 vCPUs (AMD EPYC 9755)."]}